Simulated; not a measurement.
{"formula": "NaPbCu2Cl6", "space_group": "P1", "property": "plasma frequency and Fermi velocity", "method": {"name": "r²SCAN+U+rVV10 (U = 3 eV on Cu)", "program": "The DFT code and BoltzTraP2 26.3.1", "known_error": "In our tests on 28 metals, its plasma frequencies missed the measured ones by 13% in the median and were mostly too high, most of all in the magnets Fe and FeSn, at 1.7 and 2.6 times the measured."}, "notes": ["BoltzTraP2 interpolated the bands from 4004 irreducible k-points. The sums over the Fermi surface are at 300 K, without spin–orbit coupling. The plasma frequency is Drude's, unscreened. All electrons are taken to have one mean free path λ, which isn't calculated. Correlations that make electrons heavier are left out.", "These figures depend on the U, and this method can leave a real Mott insulator metallic.", "These are the figures of the magnetic order that is given, and can change much with that order.", "The remaining notes are on the crystal's structure and ground state.", "r²SCAN+U+rVV10 can choose the wrong magnetic order, or give one to a crystal that really has none."], "caution": "Some of these results are doubtful; see the notes after them.", "values": {"plasma_frequency_eV": 1.01, "rms_fermi_velocity_1e5_m_per_s": 2.6, "resistivity_times_mean_free_path_1e-16_ohm_m2": 132, "lowest_plasma_frequency_eV": 0.56, "highest_plasma_frequency_eV": 1.53, "resistivity_times_mean_free_path_along_best_axis_1e-16_ohm_m2": 63.8, "resistivity_times_mean_free_path_along_worst_axis_1e-16_ohm_m2": 336, "spin_polarisation_of_current_percent": -100}, "structure": {"cell": {"a": 6.798, "b": 6.637, "c": 6.8, "alpha": 60.68, "beta": 62.94, "gamma": 60.62}, "sites": [["Na", "1a", 0, 0, 0], ["Pb", "1a", 0.4991, 0.5051, 0.4997], ["Cu", "1a", 0.1983, 0.2151, 0.3762], ["Cu", "1a", 0.713, 0.7199, 0.8672], ["Cl", "1a", 0.0585, 0.8885, 0.6138], ["Cl", "1a", 0.3299, 0.5448, 0.1576], ["Cl", "1a", 0.4487, 0.0375, 0.6369], ["Cl", "1a", 0.5704, 0.9436, 0.1128], ["Cl", "1a", 0.8515, 0.4666, 0.6576], ["Cl", "1a", 0.9372, 0.3666, 0.1404]], "relaxed_in": "r²SCAN+U+rVV10 (U = 3 eV on Cu)", "starting_structure": "a calculated one from the Alexandria database"}, "ground_state": {"method": "r²SCAN+U+rVV10", "program": "dft", "energy_above_hull_meV_per_atom": 41, "magnetic_order": "ferromagnetic", "kind_of_order_is_decided_in_this_method": false}, "notes_on_the_results": {"notes": ["The plasma frequency is 1.53 eV at 2° from [1−11], 0.66 at 21° from [10−1] and 0.56 at 21° from b, with a root mean square of 1.01.", "The resistivity times λ is 63.8 × 10⁻¹⁶ Ω m² at 2° from [1−11], 247 at 21° from [10−1] and 336 at 21° from b, with a harmonic mean of 132.", "The mean plasma frequency is 0.00 eV for the majority spin and 1.01 eV for the minority spin, which add in squares. In these sums the two spins have 0.00 and 0.13 states per eV and atom. With one relaxation time, the current's spin polarisation is 100%, in favour of the minority spin.", "In this method it has few carriers, whose number rests on a slight overlap of the bands, so these figures are only rough.", "The remaining notes are on the crystal's structure and ground state.", "The crystal's relaxation moved far from the starting structure.", "The magnetic order is undecided, since the lowest states are too close to rank with confidence.", "The crystal comes out as a metal with its U, which suits insulators: a U favours moments, and an order of charges or orbitals that would open a gap can be missed."]}, "run_times": {"this_property": ["r²SCAN+U+rVV10 single point with band energies, 13 runs (10 atoms, 448 k-points, spin-polarised): from 66 s to 6.3 min (both of those: bands at 667 k-points) on 16 vCPUs, summing to 31 min.", "BoltzTraP2, band interpolation and Boltzmann transport, 3 runs (10 atoms, 2 bands): from 2 s (172 irreducible k-points) to 7 s (1,376 irreducible k-points) on 4 vCPUs (AMD EPYC), summing to 12 s.", "BoltzTraP2, band interpolation and Boltzmann transport (10 atoms, 2 bands, 4,004 irreducible k-points): 31 s on 32 vCPUs (AMD EPYC).", "Together these used 8.6 vCPU-hours."]}}